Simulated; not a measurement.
{"formula": "Hg5O4Cl2", "space_group": "Ibam", "property": "surface energy and band edges", "of": {"face": "(0 1 0)", "termination": "half a plane of Hg, with Cl at 1.26 Å beneath it as cut"}, "method": {"name": "r²SCAN on a slab, with HSE06 for the band edges that are marked so", "program": "dft", "known_error": "In our tests on ten faces, ionisation energies were on average 0.4 eV off in HSE06 and 0.8 in r²SCAN, and up to 1.1 and 1.7 too low (MgO), and seven faces' affinities 0.3 and 0.4 eV off on average, and up to 0.9 and 1.2; the surface energy is untested."}, "notes": ["The band edges are the crystal's own, and leave out the face's states in the gap.", "The cut leaves half of one plane on each side, and a face that ends in a whole plane can have very different values.", "The cut breaks 5.6 Hg–Cl (2.95 Å) and 5.6 Hg–O (2.28 Å) bonds per nm², for the two new faces together.", "The slab is bare and stoichiometric. A learned potential (PET-OMat) chose its cut and starting positions, from which r²SCAN relaxed it, with its middle held. A reconstruction may have been missed.", "The values leave out spin–orbit coupling."], "caution": "Some of these results are doubtful; see the notes after them.", "structure": {"cell": {"a": 6.153, "b": 11.782, "c": 11.668}, "sites": [["Hg", "4a", 0, 0, 0.25], ["Hg", "8g", 0, 0.3431, 0.25], ["Hg", "8j", 0.2135, 0.1418, 0], ["O", "16k", 0.2003, 0.1458, 0.1767], ["Cl", "8j", 0.2307, 0.3933, 0]], "relaxed_in": "r²SCAN", "starting_structure": "a measured one from the Crystallography Open Database", "slab": {"atoms": 66, "thickness_A": 17.7, "surface_cell": {"a": 6.15, "b": 11.67, "gamma": 90.0}}}, "values": {"surface_energy_J_per_m2": 0.35, "ionisation_energy_eV": 6.62, "electron_affinity_eV": 6.03, "ionisation_energy_hse06_eV": 7.15, "electron_affinity_hse06_eV": 5.74, "gap_at_face_eV": 0.38, "filled_surface_states_above_valence_top_eV": 0.22, "tensile_surface_stress_averaged_over_directions_N_per_m": -0.6, "outer_atoms_move_out_from_slab_middle_A": {"Hg": -0.8}}, "ground_state": {"method": "r²SCAN", "program": "dft", "energy_above_hull_meV_per_atom": 0, "magnetic_order": "none"}, "notes_on_the_results": {"notes": ["The surface stress isn't converged with thickness: a thinner slab gives -0.9 N/m.", "Another cut of this face gives 0.23 J/m².", "The remaining notes are on the crystal's structure and ground state.", "At its size, the gap in r²SCAN is typically 20 to 40% too narrow, by our tests, and can be under half the real one."]}, "run_times": {"this_property": ["The learned potential PET-OMat, first guess at the structure, which DFT may not use (22 atoms): 15 s on 4 vCPUs (AMD EPYC).", "The learned potential PET-OMat, screening and relaxations of candidate slabs, 3 runs (at most 128 atoms): from 2.9 min (1 face) to 8.1 min (12 faces) on 16 vCPUs (AMD EPYC), summing to 15 min.", "r²SCAN relaxation in a fixed cell, 10 runs (cell with vacuum): from 39 s (66 atoms, 8 k-points, 5 steps) to 3.5 min (132 atoms, 4 k-points, 6 steps) on 16 vCPUs (Intel Xeon), summing to 17 min.", "r²SCAN single point, 15 runs: from 21 s (44 atoms, 6 k-points, cell with vacuum) to 4.8 min (132 atoms, 9 k-points, cell with vacuum) on 16 vCPUs, summing to 19 min.", "r²SCAN single point, 3 runs: from 48 s (44 atoms, 6 k-points, cell with vacuum) to 58 s (22 atoms, 99 k-points) on 4 vCPUs (Intel Xeon), summing to 2.7 min.", "r²SCAN single point with band energies, 5 runs (cell with vacuum): from 88 s (66 atoms, 15 k-points, bands at 14 k-points) to 5.0 min (132 atoms, 9 k-points, bands at 10 k-points) on 16 vCPUs, summing to 14 min.", "r²SCAN single point with band energies (22 atoms, 45 k-points, bands at 1 k-point): 27 s on 4 vCPUs (Intel Xeon).", "HSE06 single point with band energies (22 atoms, 45 k-points, bands at 2 k-points): 60 s on 16 vCPUs (Intel Xeon).", "HSE06 single point, 5 runs (cell with vacuum): from 1.8 min (44 atoms, 4 k-points) to 9.2 min (88 atoms, 4 k-points) on 16 vCPUs (Intel Xeon), summing to 24 min.", "Together these used 24 vCPU-hours.", "These runs were for 5 cuts of its faces together."]}}